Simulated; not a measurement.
{"material": "amorphous SiO₂/largely crystalline HfO₂ with an oxide layer of 75% Sc and 25% C", "family": "dipole layers between amorphous silica and largely crystalline hafnia", "design": {"dopant": "Sc", "codopant": "C", "share": 25}, "added_cations_1e14_per_cm2": {"C": 1.81, "Sc": 5.44}, "method": "Learned potentials made this structure. NEP89 quenched the two films, and PET-MAD relaxed them, and then, with every mass set to 25 u, melted the middle of the stack at 5000 K, held it at 3200 K for 4.5 ps, cooled it to 1400 K in 9 ps and then to 100 K, and relaxed it. r²SCAN at 500 eV (PAW, Γ point, dipole correction) then relaxed it for up to 12 steps, towards 0.12 eV/Å. Atoms tagged 0 stayed where the potentials put them, and those tagged 2 moved as one body. The undoped stacks' and crystalline oxides' values were calculated beforehand in the DFT code, with the same PAW files. A threshold shift is the vacuum step of a blank, which is the same stack with a layer of HfO₂, less this stack's. In trials with C alone, no chain of bonds joined the silica to the hafnia in 12 of 16 cells. The shift of such a cell is that of two separate faces with the oxide between them, and not of a bonded gate stack. About half of the carbon was free CO₂.", "check_against_measurements": "This method missed its check: for six elements, differences between mean shifts were 0.32 V off, where 0.25 was allowed and predicting no change gives 0.44. That supports a large change's direction, and not its size. The other quantities are unchecked. No measured shift was compared for C. Measured with Sc alone, in other stacks: −0.05 V for a whole film of its oxide, with fixed charge taken out (Adachi et al., ECS Transactions 11(4), 157, 2007).", "limits": "There is no silicon channel, gate metal or fixed charge, and the layer was put at the interface by hand. The potentials have no explicit long-range electrostatics. PET-MAD's energies favour large dipoles more than r²SCAN's do, so it probably exaggerates differences between layers. The slab's free faces can set its gap. The melt's height is fixed by an assumed volume for each oxide, which the added thickness mostly repeats.", "note": "This is one small glass. Its step scatters from glass to glass by 0.6 to 1.2 V, depending on the layer, so only the mean of many is a prediction. A state's shares are as the DFT code divides it among the atoms, and another division would give other shares.", "zero_of_the_shifts": "The blank only adds HfO₂ to HfO₂, which should shift nothing, yet its vacuum step lies 0.26 ± 0.05 V from that of the stack with no layer, for an unknown cause. So the zero of these shifts is unsure by about that much, and those from the blank were mostly more negative than the measured ones. This layer's mean shift is negative from the blank and positive from the stack with no layer, so the calculation doesn't show which way it moves a threshold.", "threshold_shift_of_all_cells_V": {"mean": -0.112, "standard_error": 0.085, "cells": 128, "mean_from_the_stack_with_no_layer": 0.152}, "r2SCAN": {"vacuum_step_hafnia_less_silica_eV": -1.836, "slab_gap_eV": 3.709, "highest_filled_state_shares": {"Si": 0.01, "O": 0.95, "Hf": 0.01, "Sc": 0.0, "C": 0.03}, "lowest_empty_state_shares": {"Si": 0.0, "O": 0.26, "Hf": 0.11, "Sc": 0.62, "C": 0.01}, "threshold_shift_V": 0.463, "largest_force_left_eV_per_angstrom": 0.081, "dopants": {"C": {"effective_coordination_number": 2.85, "oxygen_bond_angstrom": 1.279, "share_of_its_oxygens_on_Si": 0.17, "share_of_its_oxygens_on_Hf": 0.5}, "Sc": {"effective_coordination_number": 5.36, "oxygen_bond_angstrom": 2.124, "share_of_its_oxygens_on_Si": 0.27, "share_of_its_oxygens_on_Hf": 0.81}}, "Si_O_Si_bridges": 43, "oxygens_on_one_Si": 10, "O_O_bonds": 0}, "structure_from_the_learned_potentials": {"cell_angstrom": [10.5, 10.5, 29.0], "elements": "Si Si Si O Si O Si O O O O Si Si Si Si O O Si O Si Si O O Si O Si O O Si O O Si O Si O Si Si O Si Si Si O O O O O O O O Si O O O O Si O O O O O O O O O O O O O O O O O O Hf Hf O O O O O O O O O Hf O O O O O O O O Hf O O O Hf O Hf O O Hf O Hf Hf Hf O O O Hf O O Hf Hf O O Hf O O Hf Hf O O O Hf Hf O O Hf Hf O Hf O O O O Hf Hf O O Hf O O O O O Sc O O O O Sc O C Sc O C O Sc O Sc Sc O O", "tags": "101111000111011101011101101001101000010001110000010101001001000001010111211112112111222122212111221211221122222222112222112121111211212112121221111111111111111111111", "positions_angstrom": [[2.949, 7.12, 11.104], [4.583, 10.281, 6.109], [5.621, 6.129, 11.027], [0.974, 0.449, 11.097], [9.268, 9.243, 13.21], [8.393, 3.962, 10.052], [7.96, 3.932, 8.495], [3.571, 0.845, 5.351], [2.392, 4.998, 7.613], [4.843, 6.662, 17.653], [5.915, 6.913, 9.645], [8.473, 6.636, 11.949], [2.43, 1.911, 5.868], [4.496, 10.43, 16.202], [4.416, 3.289, 10.398], [3.191, 0.577, 9.896], [4.439, 0.126, 7.712], [1.81, 4.424, 11.514], [9.932, 1.533, 7.367], [9.296, 3.901, 11.385], [10.104, 10.321, 10.536], [4.369, 6.804, 11.828], [4.771, 2.489, 8.89], [2.489, 10.342, 11.178], [5.39, 4.575, 10.614], [3.667, 1.329, 8.514], [3.205, 6.607, 9.597], [2.744, 3.464, 5.44], [8.448, 7.494, 6.666], [8.752, 8.302, 16.182], [0.214, 9.405, 13.926], [3.612, 7.319, 6.396], [1.835, 6.072, 11.695], [7.721, 10.218, 5.928], [0.664, 5.128, 5.747], [2.115, 6.365, 8.445], [6.062, 6.389, 8.135], [8.589, 2.708, 12.271], [2.249, 4.91, 5.988], [8.604, 1.15, 8.221], [9.87, 1.815, 5.764], [2.864, 3.884, 10.393], [0.116, 9.016, 9.731], [8.944, 7.108, 10.467], [9.361, 3.34, 5.426], [0.924, 1.578, 5.299], [7.606, 2.42, 8.036], [9.434, 7.773, 7.944], [8.337, 8.736, 5.625], [10.038, 7.559, 9.38], [4.711, 6.505, 7.274], [4.483, 2.402, 11.739], [7.852, 10.403, 7.54], [9.169, 9.859, 11.736], [9.651, 4.77, 6.17], [9.295, 4.494, 7.742], [0.682, 6.43, 9.186], [6.132, 10.405, 5.582], [3.072, 6.178, 5.34], [9.183, 5.238, 12.265], [4.128, 8.732, 5.81], [7.008, 7.414, 7.36], [8.808, 6.131, 5.835], [6.715, 4.896, 8.124], [2.352, 7.602, 7.406], [8.056, 9.971, 13.98], [8.712, 0.802, 5.184], [2.546, 8.687, 11.138], [2.51, 1.845, 7.495], [9.16, 0.832, 9.692], [6.886, 6.363, 11.986], [0.383, 3.77, 11.089], [8.708, 1.652, 23.742], [5.614, 6.91, 19.458], [0.059, 2.248, 15.412], [3.905, 1.068, 15.186], [7.256, 5.838, 19.48], [8.678, 3.403, 21.788], [1.956, 3.214, 18.883], [2.818, 8.471, 18.61], [1.024, 8.638, 23.816], [3.827, 3.636, 15.096], [9.794, 10.372, 18.274], [9.956, 8.694, 20.218], [4.833, 5.141, 22.272], [8.712, 8.645, 23.752], [8.676, 10.392, 21.796], [7.468, 8.489, 19.329], [5.953, 3.394, 21.976], [3.463, 1.645, 23.754], [8.681, 6.903, 21.787], [1.736, 0.107, 19.501], [0.708, 6.897, 21.987], [3.816, 3.427, 19.6], [1.407, 1.546, 14.169], [9.853, 5.032, 19.982], [3.464, 8.636, 23.742], [7.422, 6.894, 23.369], [10.324, 7.021, 18.249], [10.088, 5.149, 22.274], [9.929, 3.072, 18.079], [4.386, 3.619, 17.684], [7.417, 3.398, 23.368], [3.429, 6.874, 21.794], [8.882, 6.95, 19.679], [3.673, 10.216, 19.552], [10.088, 8.644, 22.285], [3.423, 10.398, 21.798], [3.424, 3.385, 21.789], [3.462, 5.132, 23.748], [10.089, 1.646, 22.281], [1.022, 1.647, 23.811], [1.019, 5.146, 23.806], [7.42, 10.396, 23.376], [8.412, 10.279, 19.721], [1.312, 3.716, 16.09], [0.701, 3.396, 21.99], [2.173, 10.392, 23.386], [6.273, 8.642, 23.8], [0.702, 10.394, 22.002], [8.5, 3.188, 19.537], [2.163, 5.069, 14.814], [6.268, 5.145, 23.798], [3.634, 9.136, 15.687], [8.709, 5.153, 23.739], [10.316, 7.143, 16.09], [7.994, 10.072, 15.887], [4.46, 1.616, 20.109], [4.67, 5.188, 20.128], [2.172, 6.888, 23.379], [3.081, 7.521, 16.841], [9.846, 1.682, 20.22], [4.832, 1.646, 22.278], [9.093, 1.15, 16.052], [6.27, 1.651, 23.801], [1.381, 1.194, 16.773], [9.167, 5.278, 16.807], [4.84, 8.64, 22.276], [0.626, 1.502, 18.599], [5.948, 10.395, 21.992], [7.447, 1.505, 19.4], [2.172, 3.392, 23.377], [5.954, 6.89, 21.978], [4.9, 8.708, 20.167], [1.191, 8.561, 16.498], [7.136, 2.779, 13.988], [7.594, 3.952, 17.738], [5.041, 4.942, 16.251], [1.735, 5.985, 16.971], [8.909, 7.661, 13.097], [3.742, 6.228, 15.305], [3.017, 0.177, 12.686], [1.933, 10.163, 14.494], [7.073, 5.247, 16.033], [7.939, 4.811, 16.857], [3.081, 2.443, 16.574], [3.998, 0.496, 17.663], [8.255, 2.94, 13.578], [6.064, 10.187, 16.287], [0.795, 8.898, 18.568], [2.241, 3.94, 13.022], [3.468, 2.179, 13.388], [0.491, 4.808, 18.14], [9.293, 3.331, 14.285], [0.655, 6.28, 14.527]]}, "structure_after_r2SCAN": {"cell_angstrom": [10.5, 10.5, 29.0], "elements": "Si Si Si O Si O Si O O O O Si Si Si Si O O Si O Si Si O O Si O Si O O Si O O Si O Si O Si Si O Si Si Si O O O O O O O O Si O O O O Si O O O O O O O O O O O O O O O O O O Hf Hf O O O O O O O O O Hf O O O O O O O O Hf O O O Hf O Hf O O Hf O Hf Hf Hf O O O Hf O O Hf Hf O O Hf O O Hf Hf O O O Hf Hf O O Hf Hf O Hf O O O O Hf Hf O O Hf O O O O O Sc O O O O Sc O C Sc O C O Sc O Sc Sc O O", "tags": "101111000111011101011101101001101000010001110000010101001001000001010111211112112111222122212111221211221122222222112222112121111211212112121221111111111111111111111", "positions_angstrom": [[2.958, 7.088, 11.102], [4.583, 10.281, 6.109], [5.642, 6.125, 11.034], [0.986, 0.421, 11.098], [9.342, 9.168, 13.204], [8.404, 3.931, 10.051], [7.96, 3.932, 8.495], [3.571, 0.845, 5.351], [2.392, 4.998, 7.613], [4.987, 6.431, 17.626], [5.919, 6.908, 9.648], [8.5, 6.57, 11.947], [2.43, 1.911, 5.868], [4.601, 10.263, 16.177], [4.443, 3.281, 10.394], [3.191, 0.56, 9.888], [4.439, 0.126, 7.712], [1.842, 4.387, 11.521], [9.932, 1.533, 7.367], [9.316, 3.837, 11.376], [10.107, 10.306, 10.54], [4.378, 6.781, 11.829], [4.771, 2.489, 8.89], [2.498, 10.306, 11.161], [5.419, 4.565, 10.635], [3.667, 1.329, 8.514], [3.211, 6.588, 9.594], [2.744, 3.464, 5.44], [8.448, 7.494, 6.666], [8.843, 8.085, 16.163], [0.282, 9.37, 13.93], [3.612, 7.319, 6.396], [1.855, 6.032, 11.7], [7.721, 10.218, 5.928], [0.664, 5.128, 5.747], [2.115, 6.365, 8.445], [6.062, 6.389, 8.135], [8.67, 2.596, 12.24], [2.249, 4.91, 5.988], [8.604, 1.15, 8.221], [9.87, 1.815, 5.764], [2.892, 3.867, 10.391], [0.103, 8.988, 9.748], [8.955, 7.021, 10.456], [9.361, 3.34, 5.426], [0.924, 1.578, 5.299], [7.606, 2.42, 8.036], [9.434, 7.773, 7.944], [8.337, 8.736, 5.625], [10.032, 7.533, 9.378], [4.711, 6.505, 7.274], [4.522, 2.372, 11.719], [7.852, 10.403, 7.54], [9.197, 9.842, 11.759], [9.651, 4.77, 6.17], [9.295, 4.494, 7.742], [0.688, 6.42, 9.184], [6.132, 10.405, 5.582], [3.072, 6.178, 5.34], [9.132, 5.14, 12.293], [4.128, 8.732, 5.81], [7.008, 7.414, 7.36], [8.808, 6.131, 5.835], [6.715, 4.896, 8.124], [2.352, 7.602, 7.406], [8.1, 9.812, 14.004], [8.712, 0.802, 5.184], [2.547, 8.653, 11.132], [2.51, 1.845, 7.495], [9.168, 0.817, 9.692], [6.9, 6.383, 12.003], [0.409, 3.75, 11.102], [8.891, 1.404, 23.734], [5.753, 6.659, 19.434], [0.131, 2.096, 15.499], [4.045, 0.918, 15.169], [7.409, 5.614, 19.458], [8.861, 3.155, 21.779], [2.154, 2.945, 18.859], [3.01, 8.254, 18.589], [1.206, 8.39, 23.807], [3.912, 3.477, 15.095], [10.006, 10.122, 18.278], [10.145, 8.438, 20.219], [5.015, 4.892, 22.264], [8.894, 8.397, 23.743], [8.858, 10.144, 21.787], [7.669, 8.273, 19.317], [6.135, 3.146, 21.967], [3.645, 1.397, 23.746], [8.864, 6.655, 21.778], [1.932, -0.138, 19.514], [0.891, 6.649, 21.978], [4.009, 3.177, 19.574], [1.534, 1.498, 14.239], [10.016, 4.77, 19.947], [3.646, 8.388, 23.734], [7.605, 6.646, 23.36], [10.47, 6.792, 18.233], [10.271, 4.901, 22.265], [10.117, 2.796, 18.017], [4.544, 3.416, 17.66], [7.599, 3.15, 23.36], [3.612, 6.626, 21.786], [9.045, 6.707, 19.668], [3.861, 9.987, 19.536], [10.271, 8.396, 22.277], [3.605, 10.149, 21.789], [3.606, 3.137, 21.78], [3.644, 4.884, 23.74], [10.271, 1.398, 22.272], [1.204, 1.399, 23.802], [1.201, 4.898, 23.798], [7.602, 10.148, 23.368], [8.62, 10.04, 19.713], [1.418, 3.556, 16.153], [0.883, 3.148, 21.981], [2.356, 10.144, 23.377], [6.455, 8.394, 23.791], [0.884, 10.146, 21.994], [8.704, 2.95, 19.504], [2.276, 4.906, 14.838], [6.45, 4.897, 23.789], [3.707, 8.993, 15.663], [8.891, 4.905, 23.73], [10.413, 6.953, 16.098], [8.087, 9.86, 15.9], [4.66, 1.378, 20.099], [4.837, 4.942, 20.117], [2.354, 6.64, 23.37], [3.235, 7.34, 16.792], [10.048, 1.451, 20.212], [5.014, 1.398, 22.27], [9.208, 0.916, 16.074], [6.452, 1.403, 23.793], [1.52, 0.967, 16.752], [9.334, 5.037, 16.788], [5.022, 8.392, 22.267], [0.828, 1.246, 18.608], [6.13, 10.147, 21.983], [7.659, 1.263, 19.376], [2.355, 3.144, 23.368], [6.137, 6.642, 21.969], [5.079, 8.467, 20.155], [1.314, 8.333, 16.517], [7.258, 2.58, 13.988], [7.778, 3.709, 17.736], [5.175, 4.759, 16.226], [1.928, 5.79, 16.972], [9.043, 7.579, 13.064], [3.879, 6.064, 15.263], [3.044, 0.132, 12.666], [2.026, 10.091, 14.494], [7.226, 5.02, 16.048], [8.103, 4.574, 16.853], [3.196, 2.263, 16.567], [4.117, 0.316, 17.651], [8.369, 2.758, 13.558], [6.155, 9.959, 16.281], [0.978, 8.646, 18.574], [2.318, 3.868, 13.005], [3.544, 2.087, 13.373], [0.68, 4.559, 18.067], [9.423, 3.107, 14.266], [0.767, 6.104, 14.543]]}, "run_times": ["melt and quench of 2 cells with the learned potential PET-MAD, 64 runs (165 atoms): 2,082 to 5,912 s each on 4 vCPUs (AMD EPYC, Intel Xeon).", "r²SCAN relaxation, 128 runs (165 atoms): 123 to 1,053 s each on 16 vCPUs (AMD EPYC, Intel Xeon).", "HSE06 single point, 4 runs (165 atoms): 531 to 640 s each on 16 vCPUs (AMD EPYC, Intel Xeon)."]}